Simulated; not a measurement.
{"formula": "AgZnInSe3", "space_group": "Cm", "property": "point defect", "of": {"defect": "F on Se's site", "site": ["Se", "2a", 0.496, 0, 0.2661]}, "method": {"name": "HSE06 supercell at one k-point, with the atoms held where r²SCAN+rVV10 left them after a search in PBEsol, and corrected for its size", "program": "VASP 6.6.1, with our DFT code for the band gap and the permittivities, and pydefect 0.10.1 for the correction", "known_error": "Twenty donors' levels were 0.13 eV from measured ones on average, but the eight deeper than 0.1 eV were 0.3 off and the worst 1.2."}, "notes": ["Only the nearest neighbours are listed, so longer bonds may be left out.", "A shallow level's depth isn't the hybrid's own, since the model takes its mass and permittivity from the study in r²SCAN.", "The remaining notes are on the crystal's structure and ground state.", "r²SCAN+rVV10 puts Cu's and Ag's filled d levels too high, so such a compound's gap is typically 0.6 to 1.1 eV too narrow, and can close."], "caution": "Some of these results are doubtful; see the notes after them.", "values": {"host_band_gap_eV": 0.95, "stable_charges": [1, 0], "transition_levels": [{"charges": "+1/0", "above_valence_band_eV": 0.94, "below_conduction_band_eV": 0.01, "kind": "shallow donor"}]}, "structure": {"cell": {"a": 13.861, "b": 4.132, "c": 5.985, "beta": 115.6}, "sites": [["Ag", "2a", 0, 0, 0], ["Zn", "2a", 0.3405, 0, 0.3465], ["In", "2a", 0.6696, 0, 0.6629], ["Se", "2a", 0.1792, 0, 0.9424], ["Se", "2a", 0.496, 0, 0.2661], ["Se", "2a", 0.8344, 0, 0.5642]], "relaxed_in": "r²SCAN+rVV10", "starting_structure": "a calculated one, made by putting other elements into a structure from the Materials Project or the Crystallography Open Database and relaxing it with the learned potential PET-OMat"}, "ground_state": {"method": "r²SCAN+rVV10", "program": "our DFT code", "energy_above_hull_meV_per_atom": 18, "magnetic_order": "none"}, "notes_on_the_results": {"notes": ["Charges from +1 to −1 were calculated, in a supercell of 48 atoms whose images lie 10.2 Å apart. There, at one mean-value k-point, away from Γ, VASP relaxed 13 defect structures with PBEsol, and then, with r²SCAN+rVV10, the best at each charge that the defect held. A relaxation stops, often at its first step in the second functional, once it is predicted to gain under 4 meV more in the first or 8 meV in the second, and that gain is counted. One that runs out of steps may have up to 50 meV left. The size correction (after Kumagai and Oba) uses a static permittivity of 9.7 to 10.5 by axis, from our DFT code's perturbation theory with r²SCAN. That functional gives this crystal a direct gap of only 0.42 eV, so the permittivity is a rough one, from a coarse k-mesh that avoids the points of high symmetry. Of three sites it is on the one that is lowest at a charge of +1, by 0.28 and 0.30 eV in PBEsol. Its other charges were started only there, and on another site its levels may differ.", "VASP then ran HSE06 on three of the defect's structures and on the perfect cell, with the atoms held. Those are the states that were stable in r²SCAN or might become so, and the hybrid hasn't tested any other charge. The valence-band top is the perfect cell's highest level, moved by r²SCAN's step from its k-point to the true top, and the gap of 1.0 eV is HSE06's by our DFT code.", "As the Fermi level rises through the gap, the defect's charge goes from +1 to 0. (+1/0) is shallow: no deeper state of its electron was found, and a hydrogen-like model with a calculated band mass of 0.1 free-electron masses binds it by roughly 0.014 eV. No negative state was found to be stable in the gap (though the crossing (+1/−1) lies only 0.13 eV inside the conduction band).", "Counting from the valence-band top, the study from r²SCAN+rVV10's energies, in the same gap, has (+1/−1) at 0.85 eV.", "At a charge of +1, it has 1 Zn at 2.02 Å and 1 In at 2.13 Å, where Se had 1 Zn at 2.40 Å, 1 In at 2.55 Å and 2 Ag at 2.62 Å (of which 2 Ag are now 3.71 Å away), and lies 0.9 Å off the site."]}, "run_times": {"this_property": ["Our DFT code, r²SCAN single point, 2 runs (6 atoms): 14 s (64 k-points) and 22 s (243 k-points) on 4 vCPUs (AMD EPYC).", "Our DFT code, r²SCAN single point with band energies (6 atoms, 144 k-points, bands at 283 k-points): 15 s on 16 vCPUs (AMD EPYC).", "Our DFT code, r²SCAN single point with band energies, 2 runs (6 atoms): 9 s (135 k-points, bands at 4 k-points) and 14 s (144 k-points, bands at 10 k-points) on 4 vCPUs (AMD EPYC).", "Our DFT code, HSE06 single point with band energies (6 atoms, 135 k-points, bands at 1 k-point): 85 s on 16 vCPUs (AMD EPYC).", "Our DFT code, HSE06 single point (6 atoms, 135 k-points): 72 s on 16 vCPUs (AMD EPYC).", "Our DFT code, r²SCAN DFPT permittivity and Born charges with their ground state (6 atoms, 48 k-points): 2.8 min on 4 vCPUs (AMD EPYC).", "Our DFT code, r²SCAN DFPT Γ-point phonons with their ground state (6 atoms, 48 k-points): 4.2 min on 16 vCPUs (AMD EPYC).", "pydefect, finite-size charge corrections, 17 runs: 2 to 4 s each on 4 vCPUs, summing to 46 s.", "Its runs, timed or not, include those on the perfect crystal, and the semilocal search for the defect's structures."]}}